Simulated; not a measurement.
{"guest": "W", "face": "hexagonal MoSi₂(10-11)", "about": "W in place of Mo, from the face inwards. That bears on whether it gathers at the face of a growing film of MoSi2, or is buried in it. The face was cut from the crystal with a = 4.61, c = 6.60 Å, with Si outermost.", "method": "Plane-wave PAW DFT in VASP 6.6.1, with its usual datasets at 450 eV. rev-vdW-DF2 made the structures, from the proposals of the learned potential PET-MAD. RPBE, BEEF-vdW and r²SCAN+rVV10 are single points on those, with all lengths scaled to each one's own lattice. The face is an ideal one, in a small cell with no other defect, and energies are electronic unless they say otherwise. The slab is Mo18Si40, 10.2 Å thick with its lowest 18 atoms held, in a cell of 0.71 nm² by 23.8 Å. Its k-mesh is 3×3 for structures and 4×4 shifted for energies, which are extrapolated from a Gaussian smearing of 0.2 eV, and have a dipole correction. The slab's runs have no spin, and each state was tested for a magnet from one start in rev-vdW-DF2. Against rev-vdW-DF2's, lengths are +0.5% in RPBE, +0.0% in BEEF-vdW, -0.5% in r²SCAN+rVV10. The guest is counted from solid W, and the atom that it replaces from solid Mo, which needn't be in equilibrium with this compound.", "search": "One Mo atom was replaced in each of 4 of its planes. At each site, PET-MAD relaxed 32 starts up to 1.5 Å off the site, and DFT the lowest one or two that stayed within 2.4 Å of it and left the other atoms on theirs. Any structure in which whole planes of the film had slid was set aside, even if lower, since these values are for the unfaulted film. The guest may be lower between the atoms, on top of the face, or where a neighbour has filled the site, none of which is sought here, and nor is any barrier.", "known_errors": ["Our check against measurements, mostly quoted ones, had only lone atoms in pure metals, with no halogen and only two on a lattice site. It added the interstitials' zero-point energies. For the deepest H's energy against the enthalpy of solution in the bulk, in 14 cases (H), rev-vdW-DF2 was off by a mean 0.11 eV (24% of their mean size), and by 21% in the changes between them, which met our mark. The first figure is 42% in RPBE, 52% in BEEF-vdW and 23% in r²SCAN+rVV10. For the face's state against the deepest, beside the enthalpy of segregation, in 15 cases (C, S, Si and H), rev-vdW-DF2 was off by a mean 0.29 eV (23% of their mean size), and by 56% in the changes between them, which missed our mark. The first figure is 25% in RPBE, 25% in BEEF-vdW and 30% in r²SCAN+rVV10. Those on a lattice site were off by 0.70 eV (50%) and 0.75 eV (79%), against measurements that we had marked beforehand as weak.", "In random samples, the differences between a case's states and tops moved by a mean 0.01 eV (1% of their mean size) and at most 0.10 eV, in 174 cases, with two more k-points each way in rev-vdW-DF2. Lone atoms' formation energies then moved by a mean 0.01 eV (1% of their mean size) and at most 0.14 eV, in 171 cases. The Bader charges' grid wasn't tested.", "Our DFT code, a second code with its own datasets, differed on the energies between states and tops by a mean 0.02 eV (1% of their mean size) and at most 0.14 eV, in 122 cases, and in r²SCAN+rVV10 by a mean 0.02 eV (1% of their mean size) and at most 0.15 eV, in 122 cases. It didn't repeat the formation energies.", "On lattice sites, a larger slab moved those differences in rev-vdW-DF2 by a mean 0.11 eV (13% of their mean size) and at most 0.53 eV, in 18 cases, and the formation energies by a mean 0.09 eV (5% of their mean size) and at most 0.59 eV, in 20 cases.", "Between the atoms, a larger slab moved those differences in rev-vdW-DF2 by a mean 0.08 eV (4% of their mean size) and at most 0.37 eV, in 9 cases, and the formation energies by a mean 0.05 eV (4% of their mean size) and at most 0.20 eV, in 9 cases.", "With three times the starts, on the same potential, 1 of 119 states and 1 of 15 tops were new or over 0.05 eV lower."], "sites": [{"site_under_the_outermost_atoms_Å": 1.2, "the_guest_lies": "in the site", "formation_energy_eV": {"rev-vdW-DF2": 0.47, "RPBE": 0.48, "BEEF-vdW": 0.49, "r²SCAN+rVV10": 0.5, "range": "0.03 eV, 6% of their mean size", "signs": "agree"}, "energy_over_that_at_4.6_Å_eV": {"rev-vdW-DF2": -0.02, "RPBE": -0.02, "BEEF-vdW": -0.02, "r²SCAN+rVV10": -0.02, "range": "0.00 eV, of values near zero", "signs": "too near zero to tell"}, "in_rev-vdW-DF2": {"move_off_the_site_Å": 0.0, "height_over_the_clean_face's_outermost_atoms_Å": -1.2, "nearest_neighbours_Å": {"Si": [2.49, 2.52, 2.57, 2.6, 2.62, 2.63, 2.63, 2.71]}, "bader_charge_e": 0.13, "largest_move_of_a_film_atom_Å": 0.02, "it_and_its_neighbours_Å": "W 0.00 0.00 -1.20; Si -1.08 -0.29 -3.43; Si -2.40 -0.72 -0.94; Si 1.81 1.71 -0.57; Si 1.38 0.45 -3.36; Si 0.05 2.42 -2.21; Si -1.29 1.95 0.01; Si 1.37 -2.01 -2.21; Si 0.03 -2.43 -0.01"}}, {"site_under_the_outermost_atoms_Å": 1.7, "the_guest_lies": "in the site", "formation_energy_eV": {"rev-vdW-DF2": 0.49, "RPBE": 0.49, "BEEF-vdW": 0.5, "r²SCAN+rVV10": 0.52, "range": "0.03 eV, 6% of their mean size", "signs": "agree"}, "energy_over_that_at_4.6_Å_eV": {"rev-vdW-DF2": -0.01, "RPBE": -0.01, "BEEF-vdW": 0.0, "r²SCAN+rVV10": 0.0, "range": "0.01 eV, of values near zero", "signs": "too near zero to tell"}, "in_rev-vdW-DF2": {"move_off_the_site_Å": 0.0, "height_over_the_clean_face's_outermost_atoms_Å": -1.68, "nearest_neighbours_Å": {"Si": [2.58, 2.58, 2.59, 2.61, 2.65, 2.66, 2.67, 2.67, 2.73]}, "bader_charge_e": 0.18, "largest_move_of_a_film_atom_Å": 0.02, "it_and_its_neighbours_Å": "W 0.00 0.00 -1.68; Si -1.82 -1.74 -2.21; Si -1.81 0.73 -3.36; Si 1.31 -1.97 -2.72; Si 2.47 -0.45 -0.95; Si -1.38 1.98 -0.57; Si 1.20 1.68 0.00; Si -0.07 -2.42 -0.56; Si -0.02 2.46 -2.72; Si 1.35 0.41 -4.01"}}, {"site_under_the_outermost_atoms_Å": 2.4, "the_guest_lies": "in the site", "formation_energy_eV": {"rev-vdW-DF2": 0.52, "RPBE": 0.53, "BEEF-vdW": 0.53, "r²SCAN+rVV10": 0.55, "range": "0.03 eV, 6% of their mean size", "signs": "agree"}, "energy_over_that_at_4.6_Å_eV": {"rev-vdW-DF2": 0.03, "RPBE": 0.03, "BEEF-vdW": 0.03, "r²SCAN+rVV10": 0.03, "range": "0.00 eV, of values near zero", "signs": "too near zero to tell"}, "in_rev-vdW-DF2": {"move_off_the_site_Å": 0.0, "height_over_the_clean_face's_outermost_atoms_Å": -2.37, "nearest_neighbours_Å": {"Si": [2.51, 2.54, 2.59, 2.61, 2.61, 2.65, 2.67, 2.68, 2.78, 2.79], "Mo": [3.1]}, "bader_charge_e": 0.11, "largest_move_of_a_film_atom_Å": 0.02, "it_and_its_neighbours_Å": "W 0.00 0.00 -2.37; Si -1.09 -1.55 -4.02; Si -2.46 0.51 -2.72; Si 2.48 0.74 -2.22; Si 1.40 0.39 -4.54; Si 1.34 -1.97 -3.42; Si 1.13 0.30 0.01; Si 0.02 2.46 -3.42; Si -1.22 -0.25 0.00; Si 0.03 -2.39 -0.95; Si -1.29 2.03 -0.96; Mo -1.07 0.89 -5.14"}}, {"site_under_the_outermost_atoms_Å": 4.6, "the_guest_lies": "in the site", "formation_energy_eV": {"rev-vdW-DF2": 0.49, "RPBE": 0.5, "BEEF-vdW": 0.5, "r²SCAN+rVV10": 0.52, "range": "0.03 eV, 6% of their mean size", "signs": "agree"}, "in_rev-vdW-DF2": {"move_off_the_site_Å": 0.0, "height_over_the_clean_face's_outermost_atoms_Å": -4.56, "nearest_neighbours_Å": {"Si": [2.55, 2.58, 2.59, 2.61, 2.66, 2.66, 2.69, 2.69, 2.75, 2.75]}, "bader_charge_e": 0.12, "largest_move_of_a_film_atom_Å": 0.01, "it_and_its_neighbours_Å": "W 0.00 0.00 -4.56; Si 1.78 1.74 -4.01; Si -2.47 -0.76 -4.53; Si -1.11 -0.29 -6.88; Si 1.74 -0.64 -2.71; Si -0.05 -2.37 -3.35; Si 0.02 2.40 -5.70; Si 1.35 -2.02 -5.70; Si 1.32 0.44 -6.86; Si -1.37 2.05 -3.35; Si -1.39 -0.41 -2.21"}}], "run_times": ["rev-vdW-DF2 single points on a crystal at several volumes in VASP, 3 runs (1 to 9 atoms): 353 to 502 s each on 16 vCPUs (AMD EPYC, Intel Xeon).", "RPBE single points on a crystal at several volumes in VASP, 3 runs (1 to 9 atoms): 21 to 166 s each on 16 vCPUs (AMD EPYC, Intel Xeon).", "BEEF-vdW single points on a crystal at several volumes in VASP, 3 runs (1 to 9 atoms): 228 to 733 s each on 16 vCPUs (AMD EPYC, Intel Xeon).", "r²SCAN+rVV10 single points on a crystal at several volumes in VASP, 3 runs (1 to 9 atoms): 94 to 584 s each on 16 vCPUs (AMD EPYC).", "a search with the learned potential PET-MAD, 5 runs (58 atoms): 40 to 49 s each on 16 vCPUs (AMD EPYC, Intel Xeon).", "rev-vdW-DF2 relaxation of a slab in VASP, with the learned potential PET-MAD choosing the steps, 6 runs (58 atoms): 481 to 635 s each on 16 vCPUs (AMD EPYC, Intel Xeon).", "rev-vdW-DF2 single point on a slab in VASP, with Bader's charges by critic2, 5 runs (58 atoms): 415 to 563 s each on 16 vCPUs (AMD EPYC, Intel Xeon).", "RPBE, BEEF-vdW and r²SCAN+rVV10 single points on a slab in VASP, 5 runs (58 atoms): 1,454 to 2,607 s each on 16 vCPUs (AMD EPYC).", "rev-vdW-DF2 test for spin in VASP, 5 runs (58 atoms): 845 to 1,434 s each on 16 vCPUs (AMD EPYC, Intel Xeon)."]}